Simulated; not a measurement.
{"formula": "CdSnO3", "space_group": "R-3", "property": "Seebeck coefficient against doping and temperature", "of": {"carriers": "holes"}, "method": {"name": "Boltzmann equation at a constant relaxation time, on HSE06's bands with spin–orbit coupling, as our own script fitted them to its levels and r²SCAN's", "program": "The DFT code and BoltzTraP2 26.3.1", "known_error": "In our only tests with gaps over 1 eV in r²SCAN, on three oxides and TiCoSb, whose gaps reach 2.2 eV, it fell short of all 14 measured coefficients, typically by a third."}, "notes": ["BoltzTraP2 interpolated the bands from 277 k-points that symmetry leaves distinct, and misses further points near the edges by about 2 meV.", "Each mass is that of one parabolic band with as many holes and the same conductivity or Seebeck coefficient.", "The values without an axis are for grains of all orientations side by side.", "While one sign of carrier conducts, the coefficient depends on how the relaxation time changes with energy, and not on its length. The second set of values has scattering in proportion to the density of states, which in doped crystals missed measurements by more, nearly always falling short, and sometimes had the wrong sign.", "Doping only moves the Fermi level in the static crystal's bands, which is crude at 10²¹ per cm³. Phonon drag and polarons are left out, and whether the crystal can be so doped or so heated isn't calculated.", "The remaining notes are on the crystal's structure and ground state.", "The gap of an oxide of Zn, Cd, In or tetravalent Sn in r²SCAN is often half the real one."], "caution": "Some of these results are doubtful; see the notes after them.", "structure": {"cell": {"a": 5.476, "c": 15.021}, "sites": [["Cd", "6c", 0, 0, 0.1343], ["Sn", "6c", 0, 0, 0.3458], ["O", "18f", 0.0202, 0.3847, 0.9235]], "relaxed_in": "r²SCAN", "starting_structure": "a calculated one from the Materials Project"}, "values": {"net_doping_per_cm3": [1e+18, 1e+19, 1e+20, 1e+21], "seebeck_coefficient_microvolt_per_K": {"300 K": [823, 625, 427, 230], "600 K": [888, 690, 491, 294], "900 K": [923, 725, 527, 329]}, "seebeck_coefficient_with_scattering_by_density_of_states_microvolt_per_K": {"300 K": [776, 578, 381, 195], "600 K": [880, 682, 484, 289], "900 K": [932, 734, 536, 339]}, "seebeck_coefficient_by_axis_microvolt_per_K": {"a": {"300 K": [822, 624, 426, 231], "600 K": [892, 694, 496, 298], "900 K": [933, 735, 537, 339]}, "c": {"300 K": [824, 625, 427, 230], "600 K": [885, 686, 488, 290], "900 K": [916, 717, 519, 321]}}, "conductivity_over_relaxation_time_1e18_per_ohm_m_s": {"300 K": [0.0067, 0.067, 0.67, 6.3], "600 K": [0.0047, 0.047, 0.47, 4.6], "900 K": [0.0039, 0.039, 0.39, 3.9]}, "conductivity_over_relaxation_time_by_axis_1e18_per_ohm_m_s": {"a": {"300 K": [0.0041, 0.041, 0.41, 3.8], "600 K": [0.0029, 0.029, 0.29, 2.8], "900 K": [0.0025, 0.025, 0.25, 2.5]}, "c": {"300 K": [0.012, 0.12, 1.2, 11], "600 K": [0.0083, 0.083, 0.82, 8.0], "900 K": [0.0068, 0.068, 0.68, 6.6]}}, "fermi_level_below_the_valence_band_top_eV": {"300 K": [-0.19, -0.13, -0.07, -0.01], "600 K": [-0.44, -0.32, -0.2, -0.08], "900 K": [-0.69, -0.52, -0.34, -0.15]}, "conductivity_mass_in_electron_masses": {"300 K": [4.2, 4.2, 4.2, 4.5], "600 K": [6.0, 6.0, 6.0, 6.2], "900 K": [7.1, 7.1, 7.2, 7.3]}, "seebeck_mass_in_electron_masses": {"300 K": [13, 13, 13, 12], "600 K": [11, 11, 11, 10], "900 K": [9.3, 9.3, 9.3, 9.2]}, "highest_power_factor_over_relaxation_time_1e10_W_per_m_K2_s": {"300 K": 33, "600 K": 39, "900 K": 42}, "doping_at_that_power_factor_per_cm3": {"300 K": 1e+21, "600 K": 1e+21, "900 K": 1e+21}, "seebeck_coefficient_at_that_power_factor_microvolt_per_K": {"300 K": 230, "600 K": 294, "900 K": 329}, "gap_of_these_bands_eV": 2.79}, "ground_state": {"method": "r²SCAN", "program": "dft", "energy_above_hull_meV_per_atom": 1, "magnetic_order": "none"}, "notes_on_the_results": {"notes": ["The bands are r²SCAN's, corrected by a fit to HSE06's own levels at 44 k-points. Near the edges the fit misses a point that is left out of it by about 5 meV, on average.", "The bands have a gap of 2.79 eV, against a gap of 1.80 eV in r²SCAN with spin–orbit coupling.", "Within 0.3 eV of their top, the valence bands have maxima at a point near k = (0.2, −0.08, 0.39) (6 valleys), at a point near k = (0.26, 0.36, 0.37) (6 valleys, 0.01 eV lower), at a point near k = (0, 0, 0.5) (2 valleys, 0.04 eV lower), at a point near k = (0.64, −0.29, 0.07) (6 valleys, 0.10 eV lower) and further off at other points. Here k is in the reciprocal axes of the conventional cell. Valleys with a barrier of under 15 meV between them count as one.", "The highest power factor is sought among the dopings of 10¹⁷ to 10²¹ per cm³ that give the coefficient the carriers' own sign, and leave the Fermi level within 0.5 eV of the gap. At 300, 600 and 900 K it is still rising at one of those limits."]}, "run_times": {"this_property": ["r²SCAN+SOC single point with band energies, 6 runs (10 atoms, 81 k-points): from 6 s (bands at 6 k-points) to 20 s (bands at 100 k-points) on 16 vCPUs (AMD EPYC), summing to 74 s.", "Gaussian-process model of a hybrid's correction to the bands, 3 runs: 2 s each on 4 vCPUs (AMD EPYC), summing to 6 s.", "HSE06+SOC single point with band energies, 2 runs (10 atoms, 3×3×3 k-mesh, light settings): 79 s (bands at 21 k-points) and 79 s (bands at 17 k-points) on 16 vCPUs (AMD EPYC).", "BoltzTraP2, band interpolation and Boltzmann transport (10 atoms, 10 bands, 277 irreducible k-points): 9 s on 4 vCPUs (AMD EPYC).", "BoltzTraP2, band interpolation and search for valleys (10 atoms, 10 bands, 277 irreducible k-points): 4 s on 4 vCPUs (AMD EPYC).", "Together these used 63 vCPU-minutes."]}}